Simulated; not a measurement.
{"formula": "MnRu5Ga4", "space_group": "P4/mmm", "property": "magnetocrystalline anisotropy and orbital moments", "method": {"name": "r²SCAN with spin–orbit coupling, in the projected form, by second variation, summed by tetrahedra", "program": "dft", "known_error": "On 20 ferromagnetic metals in our tests, given their measured structures and orders, it had the measured easy direction for 16 and the anisotropy constant within a factor of two for 10, but another order can reverse its sign. r²SCAN has no unique form for spins that can tilt. On 60 random magnets with small cells, in the DFT code but with smearing, older PAW data and coarser k-meshes, the spin–orbit part in its multicollinear form, which we trust less, differed from the projected form's by a median of 21%, and had the other sign for 6. In the projected form, second variation came within 10% of self-consistent runs for 56 of the 58 of those that had both."}, "notes": ["These values belong to the calculated collinear order, which may well not be the real one, and another order would have others.", "The anisotropy is for 0 K, and includes the dipolar energy. We haven't tested the orbital moments against measurements.", "An element's sites are numbered as they come in the structure.", "The remaining notes are on the crystal's structure and ground state.", "r²SCAN can give a metal moments that are too large, or that the real one lacks, and can choose the wrong order."], "caution": "The crystal's structure or ground state is in some doubt; see the notes after the results.", "values": {"anisotropy_constant_MJ_per_m3": 0.6, "anisotropy_energy_meV_per_magnetic_atom": 0.51, "easy_axis": "c", "direction_is_clear_of_the_k_point_error": true, "orbital_moments_μB": {"spins along c": {"Mn": 0.029, "Ru2": 0.043, "Ru3": 0.018}, "spins along a": {"Mn": 0.024, "Ru2": 0.04, "Ru3": 0.015}}}, "structure": {"cell": {"a": 2.998, "c": 14.951}, "sites": [["Mn", "1a", 0, 0, 0], ["Ru", "1d", 0.5, 0.5, 0.5], ["Ru", "2h", 0.5, 0.5, 0.0986], ["Ru", "2h", 0.5, 0.5, 0.2983], ["Ga", "2g", 0, 0, 0.2004], ["Ga", "2g", 0, 0, 0.3997]], "relaxed_in": "r²SCAN", "starting_structure": "a calculated one from the Alexandria database"}, "ground_state": {"method": "r²SCAN", "program": "dft", "energy_above_hull_meV_per_atom": 30, "magnetic_order": "antiferromagnetic", "kind_of_order_is_decided_in_this_method": false}, "notes_on_the_results": {"notes": ["In the calculated order, spins are parallel out to 13.41 Å, and opposed in all of the Mn–Mn pairs at 14.95 Å and in none at 14.99 Å. The real crystal's pattern can be another.", "Spin–orbit coupling is added to the collinear state by second variation. In r²SCAN the spin moments within atomic spheres are Mn ±3.23, Ru2 ±0.32, Ru3 ±0.16 μB. The magnetic atoms are taken to be those of Mn.", "The easy axis is c. Spins at right angles to it, along a, cost 0.51 meV per magnetic atom more, so K = 0.60 MJ/m³, to within about 0.10 from the k-points and how they are summed.", "In meV per magnetic atom, the energy along a less that along c is made of +0.45 from spin–orbit coupling in second variation with smearing, +0.17 from removing the smearing and −0.11 from the dipolar fields between the atoms (without a sample's shape). Half the change in each element's spin–orbit energy is Mn −0.04, Ru +0.45, Ga +0.01. That splits what two elements cause together equally between them, and would add up to the first part if second order were exact.", "Orbital moments are means over a site's atoms, projected on orthogonalised (Löwdin) atomic orbitals, in second variation, and positive where parallel to the atom's spin.", "The dipolar part is summed over the spin density of the run without spin–orbit coupling. It leaves out each atom's field on itself, taking an atom to be all the points that lie nearest to it.", "In its projected form, r²SCAN sees the spin density only along the direction that is being tested, so a tilt of the spins away from that direction has no exchange field.", "The finest k-mesh has 4,374 points. The directions' energies are summed on it by tetrahedra, which have no smearing but converge more slowly with the k-mesh. The density, the spin and orbital moments and the elements' shares have a Gaussian smearing of 0.1 eV. The PAW data and the cutoff, of 528 eV, are the defaults of the DFT code.", "The remaining notes are on the crystal's structure and ground state.", "The magnetic order is undecided, since the lowest states are too close to rank with confidence."]}, "run_times": {"this_property": ["r²SCAN single point (20 atoms, 162 k-points, spin-polarised): 24 s on 8 vCPUs (Intel Xeon).", "NumPy and SciPy, dipolar sum over the spin density: 8 s on 8 vCPUs (Intel Xeon).", "r²SCAN single point with force-theorem magnetic anisotropy, continued from the converged state, 3 runs (20 atoms, 162 k-points, spin-polarised): from 1.7 min to 13 min (4,374-point k-mesh for the non-self-consistent bands) on 8 vCPUs (Intel Xeon), summing to 20 min.", "Together these used 2.8 vCPU-hours."]}}